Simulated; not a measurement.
{"formula": "RbIn2GaI8", "space_group": "P-3", "property": "relaxed structure and formation energy", "method": {"name": "r²SCAN+rVV10", "program": "our DFT code"}, "notes": ["A learned potential took the relaxation's first steps, and DFT finished it. No distortion of lower symmetry was looked for, except any that an order of spins or orbitals brings, so the crystal may be unstable against one.", "The values with spin–orbit coupling rest on a further run, with no atom moved. All the others leave it out. In our tests on six compounds, our DFT code and VASP differed by 0.01 eV per atom on average in the coupling's effect on the formation energy.", "The hull is built from a list of measured and predicted phases of these elements, in the same method. Most of those were relaxed by a learned potential and then loosely by DFT, which in a few left the potential's cell as it was.", "A label such as I1 counts that element's sites, in the structure's order.", "The formation energy is relative to bcc Rb, fcc In, α-Ga and solid I₂.", "Our list of phases has no other structure of this formula, so none was compared.", "The gap of a halide in r²SCAN+rVV10 is typically 25 to 35% too narrow, by our tests."], "structure": {"cell": {"a": 7.496, "c": 10.881}, "sites": [["Rb", "1a", 0, 0, 0], ["In", "2d", "1/3", "2/3", 0.2429], ["Ga", "1b", 0, 0, 0.5], ["I", "2d", "1/3", "2/3", 0.9925], ["I", "6g", 0.0213, 0.3469, 0.6811]], "relaxed_in": "r²SCAN+rVV10", "before_relaxation": {"source": "a calculated one from the Alexandria database", "space_group": "P-3", "cell": {"a": 7.761, "c": 11.37}, "sites": [["Rb", "1a", 0, 0, 0], ["In", "2d", "1/3", "2/3", 0.2403], ["Ga", "1b", 0, 0, 0.5], ["I", "2d", "1/3", "2/3", 0.9982], ["I", "6g", 0.0053, 0.3298, 0.6866]]}}, "values": {"formation_energy_eV_per_atom": -0.736, "energy_above_hull_meV_per_atom": 58, "cohesive_energy_eV_per_atom": 2.47, "band_gap_eV": 2.02, "gap_is_direct": false, "least_direct_gap_eV": 2.05, "density_g_per_cm3": 4.39, "volume_Å3_per_atom": 44.12, "magnetic_order": "none", "formation_energy_with_spin_orbit_eV_per_atom": -0.725, "band_gap_with_spin_orbit_eV": 1.98, "least_direct_gap_with_spin_orbit_eV": 1.99, "dimensions_of_bonding": 3, "is_polar": false, "nearest_neighbours_Å": {"In–I": 2.72, "Ga–I": 3.2, "Rb–I": 4.29}, "neighbours": {"Rb": "12 I (6 at 4.29 and 6 at 4.33 Å) [RbI₁₂ cuboctahedron]", "In": "4 I (1 at 2.72 and 3 at 2.74 Å) [InI₄ tetrahedron]", "Ga": "6 I at 3.20 Å [GaI₆ octahedron, angles 86 to 94°]", "I1": "1 In at 2.72 Å and 3 Rb at 4.33 Å", "I2": "1 In at 2.74 Å, 1 Ga at 3.20 Å (In–I–Ga 120°) and 1 Rb at 4.29 Å"}, "lowest_mixture_of_other_formulas": [{"formula": "InI3", "space_group": "C2/m", "share_of_atoms": 0.444, "formation_energy_eV_per_atom": -0.614, "structure_is_by_analogy": true}, {"formula": "RbGaI3", "space_group": "P2_1/c", "share_of_atoms": 0.417, "formation_energy_eV_per_atom": -1.062, "structure_is_from": "Alexandria"}, {"formula": "In2I3", "space_group": "P2_12_12_1", "share_of_atoms": 0.139, "formation_energy_eV_per_atom": -0.566, "structure_is_by_analogy": true}], "energy_above_that_mixture_meV_per_atom": 58}, "notes_on_the_results": {"notes": ["Through its 4 I, In shares corners with 3 Ga. Through its 6 I, Ga shares corners with 6 In. That count leaves out Rb.", "No moments survive from a start with parallel spins.", "The band gap is indirect, from a point near k = (0.13, 0.07, 0.5) to A. At their nearest, the two edges' k-points lie 0.17 Å⁻¹ apart. The least direct gap lies at A. Here k is in the reciprocal axes of the conventional cell."], "on_the_method": {"known_error": "On compounds with a large volume per atom in our tests, it missed measured formation enthalpies by 0.06 eV per atom and volumes by 1.7% on average. Its competing phases and elements may have used any of our builds. Put on one zero, their energies agreed within 0.13 meV per atom in nine of ten, but about one magnetic run in fifty ended in another state."}}, "run_times": {"relaxation_and_ground_state": ["The learned potential PET-MAD, first guess at the structure, which DFT may not use (12 atoms): 18 s on 4 vCPUs (Intel Xeon).", "Our DFT code, r²SCAN+rVV10 single point, 2 runs (12 atoms, 18 k-points): 17 s and 27 s (spin-polarised) on 4 vCPUs (Intel Xeon).", "Our DFT code, r²SCAN+rVV10 relaxation, 2 runs (12 atoms): 10 s (81 k-points, 2 steps) and 17 s (18 k-points, 7 steps) on 16 vCPUs (Intel Xeon).", "Our DFT code, r²SCAN+rVV10 single point with band energies, 2 runs (12 atoms, 18 k-points): 11 s (bands at 50 k-points) and 19 s (bands at 52 k-points) on 16 vCPUs (Intel Xeon).", "Our DFT code, r²SCAN+rVV10+SOC single point with band energies (12 atoms, 18 k-points, bands at 10 k-points): 22 s on 16 vCPUs (Intel Xeon).", "Together these used 25 vCPU-minutes."]}}